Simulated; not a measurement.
{"formula": "RbBeRhSe3", "space_group": "Cmcm", "property": "spin–orbit splittings at the band edges", "method": {"name": "r²SCAN with spin–orbit coupling", "program": "dft", "known_error": "In our tests on 11 semiconductors with no atom heavier than tellurium, r²SCAN's split-off energies were typically 5% under the measured ones (in Carrier and Wei, arXiv:cond-mat/0403409), while its gaps are usually too narrow, and its spin splittings have had only one test against measurement (Sakano et al., arXiv:1205.3005)."}, "notes": ["The bands, and so the gap, were made self-consistent with spin–orbit coupling, with no atom moved.", "The crystal has an inversion, which with time reversal keeps every level twofold, so no band's spins are split.", "Coordinates of k are in the reciprocal axes of the conventional cell."], "values": {"r²SCAN_gap_without_the_coupling_eV": 0.68, "r²SCAN_gap_with_the_coupling_eV": 0.62, "valence_top_at": "Γ", "conduction_bottom_at": "zone-boundary point k = (0, 1, 0)", "valence_spin_splitting_meV": 0, "valence_spin_splitting_coefficient_α_eV_Å": 0, "conduction_spin_splitting_meV": 0, "conduction_spin_splitting_coefficient_α_eV_Å": 0}, "structure": {"cell": {"a": 3.803, "b": 15.066, "c": 9.747}, "sites": [["Rb", "4c", 0, 0.2531, 0.25], ["Be", "4c", 0, 0.5326, 0.25], ["Rh", "4a", 0, 0, 0], ["Se", "4c", 0, 0.9449, 0.25], ["Se", "8f", 0, 0.3945, 0.5537]], "relaxed_in": "r²SCAN", "starting_structure": "a calculated one from the Open Quantum Materials Database"}, "ground_state": {"method": "r²SCAN", "program": "dft", "energy_above_hull_meV_per_atom": 49, "magnetic_order": "none"}, "notes_on_the_results": {"notes": ["Without the coupling, neither edge is a threefold level that lies clear of the other bands, so no split-off energy is given.", "The remaining notes are on the crystal's structure and ground state.", "At its size, the gap in r²SCAN is typically 20 to 40% too narrow, by our tests, and can be under half the real one."]}, "run_times": {"this_property": ["r²SCAN+SOC single point with band energies (12 atoms, 81 k-points, with a search for the band edges over many further k-points): 17 s on 16 vCPUs (AMD EPYC)."]}}